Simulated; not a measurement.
{"formula": "Ru3Si", "space_group": "P4/mmm", "property": "surface energy and work function", "of": {"face": "(1 0 0)", "terminations": ["RuSi, with 2 Ru at 1.40 Å beneath it as cut", "2 Ru, with RuSi at 1.40 Å beneath it as cut"]}, "method": {"name": "r²SCAN on a slab", "program": "dft", "known_error": "In our r²SCAN tests, work functions were 0.2 eV too low on average and up to 0.7 (37 faces of 16 crystals), and five elements' mean surface energies within 21% of measurement; compounds' are untested."}, "notes": ["The surface stress is rough: in our test on one face of a metal, it went from 0.8 to 1.9 N/m with the mesh and the thickness.", "The cut breaks 37.8 Ru–Ru (2.71 to 2.81 Å) and 21.6 Ru–Si (2.46 Å) bonds per nm², for the two new faces together.", "The slab's two sides differ, so its energy and stress are their means, and any pair of numbers is in the order of the terminations.", "The slab is bare and stoichiometric. A learned potential (PET-OMat) chose its cut and starting positions, from which r²SCAN relaxed it, with its middle held. A reconstruction may have been missed, and no other thickness was tried."], "structure": {"cell": {"a": 2.808, "c": 6.59}, "sites": [["Ru", "1a", 0, 0, 0], ["Ru", "2h", 0.5, 0.5, 0.28], ["Si", "1b", 0, 0, 0.5]], "relaxed_in": "r²SCAN", "starting_structure": "a calculated one from the Alexandria database", "slab": {"atoms": 24, "thickness_A": 16.8, "surface_cell": {"a": 2.81, "b": 6.59, "gamma": 90.0}}}, "values": {"mean_surface_energy_J_per_m2": 3.09, "work_function_eV": [4.47, 4.25], "mean_tensile_surface_stress_averaged_over_directions_N_per_m": 2.9, "outer_atoms_move_out_from_slab_middle_A": [{"Ru": -0.25, "Si": 0.02}, {"Ru": -0.11}]}, "ground_state": {"method": "r²SCAN", "program": "dft", "energy_above_hull_meV_per_atom": 76, "magnetic_order": "none"}, "notes_on_the_results": {"notes": ["Another cut of this face gives 2.89 J/m², as the mean of its two sides.", "Another cut of this face gives 2.83 J/m²."]}, "run_times": {"this_property": ["The learned potential PET-OMat, first guess at the structure, which DFT may not use (4 atoms): 12 s on 4 vCPUs (AMD EPYC).", "The learned potential PET-OMat, screening and relaxations of candidate slabs, 3 runs (at most 112 atoms): from 23 s (1 face) to 93 s (14 faces) on 16 vCPUs (AMD EPYC), summing to 2.6 min.", "r²SCAN relaxation in a fixed cell, 2 runs (cell with vacuum): 44 s (16 atoms, 100 k-points, 4 steps) and 2.1 min (28 atoms, 65 k-points, 6 steps) on 4 vCPUs (Intel Xeon).", "r²SCAN single point (28 atoms, 140 k-points, cell with vacuum): 1.8 min on 16 vCPUs (Intel Xeon).", "r²SCAN single point, 3 runs: from 15 s (8 atoms, 1,960 k-points) to 23 s (16 atoms, 196 k-points, cell with vacuum) on 4 vCPUs (Intel Xeon 6975P-C), summing to 56 s.", "r²SCAN relaxation in a fixed cell, 3 runs (24 atoms, 78 k-points, cell with vacuum): from 15 s to 26 s (both of those: 6 steps) on 16 vCPUs (AMD EPYC), summing to 64 s.", "r²SCAN single point, 3 runs (24 atoms, 180 k-points, cell with vacuum): 24 to 99 s each on 16 vCPUs, summing to 2.7 min.", "r²SCAN single point (4 atoms, 4,320 k-points): 31 s on 4 vCPUs (Intel Xeon).", "Together these used 2.5 vCPU-hours.", "These runs were for 5 cuts of its faces together."]}}